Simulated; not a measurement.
{"formula": "YFe2B2", "space_group": "I4/mmm", "property": "electric field gradients and quadrupole couplings", "method": {"name": "r²SCAN", "program": "dft", "known_error": "In our tests on 74 crystals, none a known magnet or with a U, 83 quadrupole couplings lay typically 10% from the measured ones, but small ones can be far off, and in four salts with nearly degenerate d orbitals Fe's Mössbauer splittings were mostly 1.6 to 3 times too large."}, "notes": ["The gradients are for atoms at rest. Vzz is the tensor's principal value of largest size. A coupling is the size of eQVzz/h, for the isotope's tabulated quadrupole moment Q (Stone, IAEA, INDC(NDS)-0833, 2021).", "The gradients are those of the magnetic state, whose order, uneven filling of the orbitals or slight distortion can give a site a gradient or an asymmetry that the structure's symmetry forbids. Where it makes a site's atoms differ, the largest is given. An NQR line leaves out the hyperfine field of that order, which would split it.", "The remaining notes are on the crystal's structure and ground state.", "r²SCAN puts the magnetic metals Cr, Fe and Co too low in energy beside many of their compounds, so one that has been made can seem unstable, most of all where that element is among its competing phases.", "r²SCAN can give a metal moments that are too large, or that the real one lacks, and can choose the wrong order."], "caution": "Some of these results are doubtful; see the notes after them.", "structure": {"cell": {"a": 3.461, "c": 9.954}, "sites": [["Y", "2a", 0, 0, 0], ["Fe", "4d", 0, 0.5, 0.25], ["B", "4e", 0, 0, 0.3667]], "relaxed_in": "r²SCAN", "starting_structure": "a calculated one from the Materials Project"}, "values": {"sites": {"Y": {"Vzz_1e21_V_per_m2": -7.68, "asymmetry": 0.0}, "Fe": {"Vzz_1e21_V_per_m2": -0.9, "asymmetry": 0.0}, "B": {"Vzz_1e21_V_per_m2": 0.83, "asymmetry": 0.0, "Vzz_axis": "along c", "isotope": "11B", "quadrupole_coupling_size_MHz": 0.814, "highest_NQR_line_MHz": 0.407}}}, "ground_state": {"method": "r²SCAN", "program": "dft", "energy_above_hull_meV_per_atom": 48, "magnetic_order": "ferromagnetic", "kind_of_order_is_decided_in_this_method": false}, "notes_on_the_results": {"notes": ["By Löwdin's projections, B's p orbital along the axis of Vzz holds 0.84 electrons, and the two across it 0.96 each on average. These counts move charge from anions to cations, so they compare only between sites with like neighbours, and to about 0.03 electron. In our tests an imbalance of under 0.2 electron followed the gradient poorly.", "At Y and Fe, a coarser mesh of k-points may change the gradient by up to a quarter, or by 0.04 × 10²¹ V/m² where it is small.", "The remaining notes are on the crystal's structure and ground state.", "Learned potentials relaxed some other structures of this formula and put them higher, and DFT didn't calculate them, so one may still be lower.", "The magnetic order is undecided, since the lowest states are too close to rank with confidence."]}, "run_times": {"this_property": ["r²SCAN single point with electric field gradients (5 atoms, 6,912 k-points, spin-polarised): 28 s on 16 vCPUs (AMD EPYC).", "r²SCAN single point with electric field gradients (5 atoms, 3,087 k-points, spin-polarised): 39 s on 4 vCPUs (AMD EPYC).", "r²SCAN single point (5 atoms, 1,568 k-points, spin-polarised): 28 s on 4 vCPUs (AMD EPYC).", "Together these used 12 vCPU-minutes."]}}